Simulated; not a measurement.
{"formula": "Sc2InIrO8", "space_group": "Cmmm", "property": "lattice thermal conductivity", "of": {"temperature_K": 300}, "method": {"name": "the phonons' Boltzmann equation with three-phonon, four-phonon and isotope scattering but none by electrons or spins, and wave-like tunnelling between branches, on forces from r²SCAN", "program": "The DFT code, phono3py 4.13 and FourPhonon 1.3, with our own scripts for the force constants", "known_error": "In our test on six metals, against the lattice's part in published calculations that have the electrons' scattering, three came within 15% and three were about 2 to 4 times too high, and four carbides and nitrides that we checked for their high values were 4 to 9 times too high."}, "notes": ["The crystal is taken as perfectly ordered, and any mixing of its elements on one kind of site, as in a solid solution, would usually lower the conductivity, and greatly if their masses differ widely.", "The conductivity is a mean over directions, for the perfect lattice as it is at 0 K, whether or not that survives to this temperature.", "The force constants were fitted to the forces in 112 randomly displaced supercells, without the long-range forces of Born charges, which need a gap.", "The forces are those of the ferromagnetic state that was calculated, at 0 K. Heat that the spins carry is left out, and so is their scattering of phonons. That scattering would lower the lattice's part, above all where the spins are disordered.", "In r²SCAN the crystal has no gap, or one of under 0.1 eV. Heat that electrons carry, which is most of a good metal's, is left out, and so is their scattering of phonons. In our test, InAs, InSb and black phosphorus, whose calculated gaps are under 0.1 eV, came within 13% of their measured conductivities. Cu, TiC and θ-TaN came within 15% of the lattice's part in published calculations that have that scattering, but W was 4 times as high. Al was about 2 to 3.5 times as high as published even without it. TiN, HfN, TaC and NbC, which were checked for their high values, were 4 to 9 times as high as published lattice parts.", "The strongest bonds set the cubic forces' share, which says little of a loosely held atom.", "The carriers' medians are weighted by the heat that each mode carries, and that of the free path needn't be the product of the other two. These medians follow whichever modes still carry the heat, so more scattering can raise them.", "Branches are counted from the lowest at each wavevector.", "The phonons' mesh has 686 wavevectors, and a listed mode's share of the heat is that of all its equivalent wavevectors together. The modes nearest Γ also stand for the longer waves that the mesh misses, so their shares, and those of the lowest frequencies, depend on the mesh.", "Tunnelling between branches is in the conductivity, and is left out of the shares of the heat and of the medians.", "The heat capacity and the diffusivity too are the vibrations' alone.", "The supercells' electrons are smeared by 0.2 eV, which weakens any anomaly that comes from the Fermi surface.", "Wavevectors q are in the reciprocal axes of the conventional cell.", "The values leave out spin–orbit coupling.", "The remaining notes are on the crystal's structure and ground state.", "Without a U, r²SCAN can turn an insulating oxide or halide with moments into a metal.", "The magnetic orders were compared without spin–orbit coupling, which is strong on Ir, and can change which is lowest.", "r²SCAN can give a metal moments that are too large, or that the real one lacks, and can choose the wrong order."], "caution": "The crystal's structure or ground state is in some doubt; see the notes after the results.", "structure": {"cell": {"a": 6.609, "b": 6.791, "c": 6.448}, "sites": [["Sc", "4k", 0, 0, 0.2452], ["In", "2b", 0.5, 0, 0], ["Ir", "2c", 0.5, 0, 0.5], ["O", "4g", 0.1928, 0, 0], ["O", "4h", 0.2137, 0, 0.5], ["O", "8n", 0, 0.3088, 0.2858]], "relaxed_in": "r²SCAN", "starting_structure": "a calculated one from the Alexandria database"}, "values": {"conductivity_W_per_m_K": 10, "conductivity_by_axis_W_per_m_K": {"a": 11, "b": 7.7, "c": 11}, "isotopically_pure_conductivity_W_per_m_K": 10, "conductivity_in_100_nm_grains_W_per_m_K": 6.2, "conductivity_by_axis_within_one_100_nm_grain_W_per_m_K": {"a": 7.2, "b": 4.9, "c": 6.7}, "frequency_below_which_heat_is_carried_in_100_nm_grains_cm-1": {"50%": 95, "90%": 227}, "percent_of_heat_by_the_lowest_three_branches_in_100_nm_grains": 59, "lattice_thermal_diffusivity_mm2_per_s": 3.8, "isochoric_heat_capacity_MJ_per_m3_K": 2.64, "heat_carriers": {"median_free_path_nm": 44, "median_speed_km_per_s": 3.1, "median_lifetime_ps": 11, "percent_of_heat_capacity_that_carries_half_the_heat": 1.0}, "frequency_below_which_heat_is_carried_cm-1": {"50%": 67, "90%": 184}, "percent_of_heat_by_frequency_cm-1": {"0 to 50": 31, "50 to 100": 37, "100 to 150": 17, "150 to 200": 6, "200 to 250": 3, "250 to 300": 1, "over 300": 4}, "percent_of_heat_by_branch": {"1": 30, "2": 28, "3": 15, "4": 8, "5": 4, "6": 2, "7 to 36": 13}, "modes_that_carry_the_most_heat": [{"branch": 2, "at": "q = (0, 1/7, 0)", "equivalent_wavevectors": 2, "frequency_cm-1": 22, "speed_km_per_s": 3.1, "lifetime_ps": 230, "percent_of_heat": 3.4}, {"branch": 2, "at": "q = (1/7, 0, 0)", "equivalent_wavevectors": 2, "frequency_cm-1": 26, "speed_km_per_s": 3.5, "lifetime_ps": 140, "percent_of_heat": 2.8}, {"branch": 2, "at": "q = (0, 0, 1/7)", "equivalent_wavevectors": 2, "frequency_cm-1": 27, "speed_km_per_s": 3.6, "lifetime_ps": 120, "percent_of_heat": 2.5}, {"branch": 1, "at": "q = (1/7, 1/7, 0)", "equivalent_wavevectors": 4, "frequency_cm-1": 34, "speed_km_per_s": 3.3, "lifetime_ps": 80, "percent_of_heat": 2.4}, {"branch": 1, "at": "q = (0, 0, 1/7)", "equivalent_wavevectors": 2, "frequency_cm-1": 24, "speed_km_per_s": 3.2, "lifetime_ps": 140, "percent_of_heat": 2.3}, {"branch": 1, "at": "q = (0, 1/7, 1/7)", "equivalent_wavevectors": 4, "frequency_cm-1": 31, "speed_km_per_s": 3.3, "lifetime_ps": 79, "percent_of_heat": 2.3}, {"branch": 3, "at": "q = (0, 0, 1/7)", "equivalent_wavevectors": 2, "frequency_cm-1": 54, "speed_km_per_s": 7.1, "lifetime_ps": 28, "percent_of_heat": 2.3}, {"branch": 1, "at": "q = (1/7, 0, 1/7)", "equivalent_wavevectors": 4, "frequency_cm-1": 29, "speed_km_per_s": 2.9, "lifetime_ps": 96, "percent_of_heat": 2.2}], "heat_capacity_weighted_anharmonic_linewidth_percent_of_frequency": 2.1, "cubic_forces_at_classical_thermal_displacements_percent_of_harmonic": 16, "four_phonon_percent_of_heat_carrying_phonons_scattering": 7, "tunnelling_percent_of_conductivity": 3}, "ground_state": {"method": "r²SCAN", "program": "dft", "energy_above_hull_meV_per_atom": 93, "magnetic_order": "ferromagnetic", "kind_of_order_is_decided_in_this_method": false}, "notes_on_the_results": {"notes": ["The conductivity would be 8% higher without four-phonon scattering, and 1% lower in the relaxation-time approximation.", "Our own correction for the longest sound waves, which phono3py's mesh samples poorly, gives 14% of the conductivity.", "The grains' walls are taken to scatter every phonon. The conductivity in grains includes 0.33 W/(m K) of tunnelling, which was calculated again with the walls' scattering added to the modes' widths. The values by axis within one grain include tunnelling.", "Tunnelling isn't calculated again for the mean values without four-phonon scattering and with one isotope of each element, but is held at 0.33 W/(m K).", "By the fitted force constants, the lowest optical mode at Γ is 90 cm⁻¹, moving the atoms mostly along b, with 75% of its kinetic energy on In and 18% on Ir; and the lowest mode of the waves that double the cell, at the zone-boundary point q = (1, 0, 0), is 55 cm⁻¹, moving the atoms mostly along a, with 32% of its kinetic energy on In, 30% on Ir, 23% on Sc and 15% on O. A mode can be low because its atoms are heavy, so these shares needn't show which atom is held most loosely.", "A separate calculation of its harmonic spectrum, by frozen waves, found no imaginary mode at its own wavevectors.", "The remaining notes are on the crystal's structure and ground state.", "The magnetic order is undecided, since the lowest states are too close to rank with confidence.", "Spin–orbit coupling takes the ground state's density of states at the Fermi level from 0.16 to 0.22 per eV per atom."]}, "run_times": {"this_property": ["Drawing of randomly displaced supercells: 2 s on 4 vCPUs (AMD EPYC).", "r²SCAN single point, 122 runs (spin-polarised): from 23 s (36 atoms, 36 k-points) to 3.0 min (60 atoms, 32 k-points) on 16 vCPUs, summing to 96 min.", "phono3py and FourPhonon, phonon Boltzmann transport with three-phonon scattering and randomly sampled four-phonon processes, after a fit of force constants to given forces (12 atoms, 686 three-phonon q-points): 4.9 min on 16 vCPUs (AMD EPYC).", "Together these used 27 vCPU-hours."]}}